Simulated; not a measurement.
{"formula": "Na2Ag2PaTe4", "space_group": "C2/m", "property": "orbital make-up of the electronic states", "method": {"name": "r²SCAN+rVV10, with Löwdin's projections of the states", "program": "our DFT code", "known_error": "In our tests on 61 crystals, our DFT code and VASP agreed within 0.05 eV on a centre and 1 point on a share nine times in ten, but another choice of orbitals often changes a share by 10 to 60% of itself, and typically moves a centre by 0.1 eV, or by 0.3 for an early metal's d and 0.7 for a metal's p."}, "notes": ["Our DFT code projects the states on free atoms' orbitals, made orthogonal by Löwdin's method, and our own script averages over energy, so counts and shares are approximate.", "A shell's centre is the mean energy of the middle 80% of its filled states, over all its element's atoms, and its marks are the means around their 10% and 90% points. Its count includes its share of the bonds, so a formally empty shell has one too.", "Energies are from the valence-band top, and states are counted down to −12 eV, or −17 for Pa 6d, Te 5s and Te 5p. A shell may have gaps between its marks, so its centre is a mean and needn't be a level. Weight in a distant band can pull a mark far out, and the centre too.", "In reality the 5f states of Pa are much changed by spin–orbit coupling and by correlation, which are left out, so their figures are only a rough guide.", "The shares of the highest filled and the lowest empty state are means over any states that are degenerate with them. Those within 0.3 eV can differ, since a flatter band nearby can outweigh that state.", "The rest of the states lies in shells that aren't named, such as most elements' outer s, or in no orbital, as between the atoms. Most metals' empty p shells aren't projected on, so their neighbours' counts and shares take in part of that weight.", "The d shell of Pa is wide enough to take in part of the neighbours' states, so its weight in the filled states can be too high.", "These states are calculated without spin–orbit coupling, which would split Te 5p.", "The remaining notes are on the crystal's structure and ground state.", "Few compounds of Pa have been made, so a missing competing phase is likelier than usual.", "A partly filled 5f shell has several states in r²SCAN, and a calculation can end in one that is up to 0.1 eV per atom above the lowest, with another gap and another ranking of the magnetic orders.", "With moments on an open 5f shell, the gap in r²SCAN+rVV10 was typically one to two thirds of HSE06's in our tests, both without spin–orbit coupling, which may narrow them.", "With spin–orbit coupling a gap in r²SCAN+rVV10 is usually too narrow, so it needn't be nearer the real one than the gap without.", "r²SCAN+rVV10 can choose the wrong magnetic order, or give one to a crystal that really has none."], "caution": "The crystal's structure or ground state is in some doubt; see the notes after the results.", "values": {"filled_shells": {"Ag 4d": {"electrons_per_atom": 9.9, "centre_eV": -4.61, "lower_mark_eV": -5.3, "upper_mark_eV": -3.0}, "Pa 6d": {"electrons_per_atom": 2.6, "centre_eV": null, "lower_mark_eV": null, "upper_mark_eV": -1.7}, "Pa 5f": {"electrons_per_atom": 1.9, "centre_eV": -0.69, "lower_mark_eV": -2.7, "upper_mark_eV": 0.0}, "Te 5s": {"electrons_per_atom": 1.7, "centre_eV": -11.23, "lower_mark_eV": -11.6, "upper_mark_eV": -9.0}, "Te 5p": {"electrons_per_atom": 4.7, "centre_eV": -2.69, "lower_mark_eV": -4.8, "upper_mark_eV": -1.2}}, "shares_within_0.3_eV_of_the_valence_band_top_percent": {"Pa 5f": 97, "Te 5p": 2, "Ag 4d": 1}, "shares_within_0.3_eV_of_the_conduction_band_bottom_percent": {"Pa 5f": 71, "Pa 6d": 18, "Te 5p": 5, "Te 5s": 1, "the rest": 5}, "shares_of_the_highest_filled_state_percent": {"Pa 5f": 97, "Te 5p": 2, "Ag 4d": 1}, "shares_of_the_lowest_empty_state_percent": {"Pa 6d": 80, "Te 5p": 9, "Te 5s": 1, "Ag 4d": 1, "the rest": 9}}, "structure": {"cell": {"a": 15.883, "b": 4.419, "c": 8.164, "beta": 115.02}, "sites": [["Na", "4i", 0.1337, 0, 0.5703], ["Ag", "4i", 0.3118, 0, 0.002], ["Pa", "2a", 0, 0, 0], ["Te", "4i", 0.2126, 0, 0.2338], ["Te", "4i", 0.5034, 0, 0.7368]], "relaxed_in": "r²SCAN+rVV10", "starting_structure": "a calculated one from the Alexandria database"}, "ground_state": {"method": "r²SCAN+rVV10", "program": "our DFT code", "energy_above_hull_meV_per_atom": 7, "magnetic_order": "antiferromagnetic"}, "notes_on_the_results": {"notes": ["Part of Pa 6d lies far down, among the s bands, which pull its lower mark down to −10.8 eV, and can pull its centre too, which comes out at −3.88 eV, so neither is given as a value.", "The remaining notes are on the crystal's structure and ground state.", "The ground state's moments on protactinium are the spins alone, without the orbital moments that spin–orbit coupling brings. The real moments on protactinium, and their order, may be quite different, or they may vanish.", "The ground state's band edges weren't searched for again with spin–orbit coupling, so its gap with that may be too wide."]}, "run_times": {"this_property": ["Our DFT code, r²SCAN+rVV10 single point with density of states (18 atoms, 80 k-points, 448-point k-mesh for the density of states, spin-polarised): 18 min on 32 vCPUs (Intel Xeon)."]}}